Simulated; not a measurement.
{"series": "Films of FeSi2 (α phase, with no vacancies) with diffuse faces", "what_changes": "the face and the current's direction", "about": "These values are gathered from the members' own records, and the series may have further members that aren't given here. A pair of members is compared in the methods that have both. The methods disagree on it if two put it in opposite orders, each by more than any stated margin, and it's otherwise too close to tell if one is within that margin. Signs are counted likewise. A percentage is null where the mean size is within the margin. Agreement between methods doesn't show that they're right.", "quantities": [{"quantity": "the resistivity at 10 nm and 295 K, in µΩ cm", "methods_and_checks": ["Plane-wave PAW DFT, on perfect crystals, each at its functional's own 0 K lattice. Each film or square line is a flawless single crystal at 295 K, with the bulk's bands, and with walls that are assumed to scatter every electron diffusely. Grain boundaries, liners, surface states and confinement are left out, so the narrowest widths only show that model's limit. It's solved in the relaxation-time approximation, in which each state takes the transport time of the nearest patch of the Fermi surface in the bulk's full Boltzmann solution for scattering by phonons. A mean is over 192 evenly spread orientations, as for long grains in series. This model passed its lab check on elemental metals' films. With diffuse faces the main method differed from 16 measured rises in resistivity of thin single-crystal films, of 6 elemental metals and nearly all from one laboratory, by 39% on average (12 too low), where our limit for passing is 50%, and gave about half of the one magnet's. It differed from 12 less certain values by a factor of 1.5 on average. An earlier study of this model missed a stricter limit on more films. Lines are unchecked. No compound has a firm check. The indices count a conventional cell whose a, b and c are 2.68, 2.68 and 5.11 Å. It came out as an ordered magnet in r²SCAN, and is taken as fully ordered there. Its ordering temperature wasn't calculated. Our search can't find a magnetic order that needs a wider cell, or that is lower only once its own lattice has relaxed. In r²SCAN the program warned of a soft open shell, so its phonons, imaginary ones included, may be artefacts. In r²SCAN the program warned that its phonons hadn't converged with their meshes. Its lattice has imaginary harmonic phonons at 295 K in r²SCAN, of up to 57i meV. Whether the real crystal keeps this structure wasn't calculated."], "members": [{"member": "(001), with the current along [100]"}, {"member": "(001), with the current at right angles to [100]"}, {"member": "(100), with the current along [010]"}, {"member": "(100), with the current at right angles to [010]"}, {"member": "(110), with the current along [1-10]"}, {"member": "(110), with the current at right angles to [1-10]"}, {"member": "(101), with the current along [010]"}, {"member": "(101), with the current at right angles to [010]"}, {"member": "(111), with the current along [1-10]"}, {"member": "(111), with the current at right angles to [1-10]"}]}]}